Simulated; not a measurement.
{"formula": "Zn2TeSe", "space_group": "P-4m2", "property": "point defect", "of": {"defect": "Al on Zn's site"}, "method": {"name": "HSE06 supercell at one k-point, with the atoms held where r²SCAN+rVV10 left them after a search in PBEsol, and corrected for its size", "program": "VASP 6.6.1, with our DFT code for the band gap and the permittivities, and pydefect 0.10.1 for the correction", "known_error": "Twenty donors' levels were 0.13 eV from measured ones on average, but the eight deeper than 0.1 eV were 0.3 off and the worst 1.2."}, "notes": ["Charges from +1 to −1 were calculated, in a supercell of 48 atoms whose images lie 11.0 Å apart. There, at one mean-value k-point, away from Γ, VASP relaxed eleven defect structures with PBEsol, and then, with r²SCAN+rVV10, the best at each charge that the defect held. A relaxation stops, often at its first step in the second functional, once it is predicted to gain under 4 meV more in the first or 8 meV in the second, and that gain is counted. One that runs out of steps may have up to 50 meV left. The size correction (after Kumagai and Oba) uses a static permittivity of 9.9 to 10.1 by axis.", "A DX centre isn't ruled out, since the search has missed that deep state of charge −1 in other such donors. Only the nearest neighbours are listed, so longer bonds may be left out.", "A shallow level's depth isn't the hybrid's own, since the model takes its mass and permittivity from the study in r²SCAN.", "The remaining notes are on the crystal's structure and ground state.", "The gap in r²SCAN+rVV10 is typically 20 to 30% too narrow, by our tests.", "With spin–orbit coupling a gap in r²SCAN+rVV10 is usually too narrow, so it needn't be nearer the real one than the gap without."], "caution": "The crystal's structure or ground state is in some doubt; see the notes after the results.", "structure": {"cell": {"a": 4.152, "c": 5.847}, "sites": [["Zn", "2g", 0, 0.5, 0.2686], ["Te", "1a", 0, 0, 0], ["Se", "1c", 0.5, 0.5, 0.5]], "relaxed_in": "r²SCAN+rVV10", "starting_structure": "an ordered model of a disordered alloy, made by putting other elements into a structure from the Materials Project or the Crystallography Open Database and relaxing it with the learned potential PET-OMat"}, "values": {"host_band_gap_eV": 1.99, "stable_charges": [1, 0], "transition_levels": [{"charges": "+1/0", "above_valence_band_eV": 1.97, "below_conduction_band_eV": 0.02, "kind": "shallow donor"}]}, "ground_state": {"method": "r²SCAN+rVV10", "program": "our DFT code", "energy_above_hull_meV_per_atom": 25, "magnetic_order": "none"}, "repeats": [{"of": "the study of a defect in HSE06", "report": ["Our DFT code repeated one HSE06 run for each charge that counts, on the structure that was picked from VASP's runs, with its own PAW files. Counting from the valence-band top, it has (+1/0) shallow, about 0.019 eV from the conduction-band bottom by a hydrogen-like model (shallow, about 0.019 eV from the conduction-band bottom by a hydrogen-like model). VASP's values are in brackets. Any hydrogen-like estimate comes from our DFT code's own mass. The gap, the step from the supercell's k-point to the true valence-band top and the permittivity weren't repeated. Our DFT code's orbitals weren't examined, so VASP's runs decide which states count. A shallow level is a hydrogen-like estimate, and the search for a deeper state wasn't repeated.", "VASP finds no acceptor level, and the states that our DFT code repeated give none."], "run_times": {"this_calculation": ["Our DFT code, HSE06 single point, 3 runs (48 atoms, 1 k-point): from 69 s to 2.2 min (spin-polarised) on 16 vCPUs (AMD EPYC), summing to 4.5 min.", "pydefect, finite-size charge corrections: 2 s on 4 vCPUs (Intel Xeon).", "Our DFT code, r²SCAN+rVV10 single point with band energies (4 atoms, 245 k-points, bands at 26 k-points): 8 s on 4 vCPUs (AMD EPYC).", "Together these used 73 vCPU-minutes."]}}], "notes_on_the_results": {"notes": ["VASP then ran HSE06 on two of the defect's structures and on the perfect cell, with the atoms held. Those are the states that were stable in r²SCAN or might become so, and the hybrid hasn't tested any other charge. The valence-band top is the perfect cell's highest level, moved by r²SCAN's step from its k-point to the true top, and the gap of 2.0 eV is HSE06's by our DFT code. These values leave out spin–orbit coupling, which narrows the ground state's gap by 0.23 eV.", "As the Fermi level rises through the gap, the defect's charge goes from +1 to 0. (+1/0) is shallow: no deeper state of its electron was found, and a hydrogen-like model with a calculated band mass of 0.14 free-electron masses binds it by roughly 0.019 eV. No negative state was found to be stable in the gap.", "Counting from the valence-band top, the study from r²SCAN+rVV10's energies, in the same gap, has (+1/0) shallow, about 0.019 eV from the conduction-band bottom by a hydrogen-like model.", "At a charge of +1, it has 2 Se at 2.43 Å and 2 Te at 2.60 Å, where Zn had 2 Se at 2.48 Å and 2 Te at 2.60 Å.", "The remaining notes are on the crystal's structure and ground state.", "Another structure of this formula, one from Alexandria in space group I-42d, lies 11 meV per atom below the crystal."]}, "run_times": {"this_property": ["Our DFT code, r²SCAN single point, 2 runs (4 atoms): 8 s (96 k-points) and 14 s (392 k-points) on 4 vCPUs (Intel Xeon).", "Our DFT code, r²SCAN single point with band energies, 3 runs (4 atoms): from 7 s (96 k-points, bands at 3 k-points) to 19 s (96 k-points, bands at 78 k-points) on 4 vCPUs (Intel Xeon), summing to 35 s.", "Our DFT code, HSE06 single point with band energies (4 atoms, 108 k-points, bands at 1 k-point): 13 s on 16 vCPUs (AMD EPYC).", "Our DFT code, r²SCAN DFPT Γ-point phonons, permittivity and Born charges with their ground state (4 atoms, 150 k-points, 968-point k-mesh for the density and further k-points of its own for the field's response): 1.9 min on 4 vCPUs (Intel Xeon).", "pydefect, finite-size charge corrections, 14 runs: 2 to 4 s each on 4 vCPUs (Intel Xeon), summing to 37 s.", "Its runs, timed or not, include those on the perfect crystal, and the semilocal search for the defect's structures."]}}